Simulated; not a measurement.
{"formula": "Ba(SCN)Cl·H2O", "space_group": "Pnma", "property": "relaxed structure and formation energy", "method": {"name": "r²SCAN+rVV10", "program": "dft", "known_error": "On molecular and organic crystals with hydrogen in our tests, none with a Hubbard U, it put 14 formation energies 0.1 eV per atom below their measured enthalpies, and made volumes 5% too small, on average. Its competing phases and elements may have used any of our builds. Put on one zero, their energies agreed within 0.13 meV per atom in nine of ten, but about one magnetic run in fifty ended in another state."}, "notes": ["A learned potential took the relaxation's first steps, and DFT finished it. No distortion of lower symmetry was looked for, except any that an order of spins or orbitals brings, so the crystal may be unstable against one.", "The hull is built from a list of measured and predicted phases of these elements, in the same method. Most of those were relaxed by a learned potential and then loosely by DFT, which in a few left the potential's cell as it was.", "The formation energy leaves out zero-point energy, which matters with so much hydrogen.", "Our list of phases has no other structure of this formula, so none was compared.", "The gap in r²SCAN+rVV10 is typically 20 to 30% too narrow, by our tests."], "structure": {"cell": {"a": 5.849, "b": 4.732, "c": 19.899}, "sites": [["Ba", "4c", 0.2392, 0.25, 0.0834], ["C", "4c", 0.1847, 0.25, 0.8528], ["O", "4c", 0.1654, 0.25, 0.2174], ["N", "4c", -0.0083, 0.25, 0.869], ["H", "8d", 0.1122, 0.0882, 0.2431], ["S", "4c", 0.4529, 0.25, 0.8298], ["Cl", "4c", 0.2389, 0.25, 0.4774]], "relaxed_in": "r²SCAN+rVV10", "before_relaxation": {"source": "a calculated one from the Materials Project", "space_group": "Pnma", "cell": {"a": 5.918, "b": 4.82, "c": 20.418}, "sites": [["Ba", "4c", 0.2382, 0.25, 0.0826], ["C", "4c", 0.1946, 0.25, 0.8556], ["O", "4c", 0.1464, 0.25, 0.216], ["N", "4c", 0.0033, 0.25, 0.8725], ["H", "8d", 0.1116, 0.0877, 0.2433], ["S", "4c", 0.4584, 0.25, 0.8312], ["Cl", "4c", 0.2379, 0.25, 0.4789]]}}, "values": {"formation_energy_eV_per_atom": -1.241, "energy_above_hull_meV_per_atom": 105, "cohesive_energy_eV_per_atom": 4.57, "band_gap_eV": 5.29, "gap_is_direct": false, "least_direct_gap_eV": 5.37, "density_g_per_cm3": 3.0, "volume_Å3_per_atom": 17.21, "magnetic_order": "none", "dimensions_of_bonding": 2, "is_polar": false, "nearest_neighbours_Å": {"O–H": 0.97, "C–N": 1.17, "C–S": 1.63, "Ba–O": 2.7, "Ba–Cl": 3.16}, "neighbours": {"Ba": "1 O at 2.70 Å, 2 N at 2.88 Å, 4 Cl (1 at 3.16 and 3 at 3.17 Å) and 2 S at 3.44 Å", "C": "1 N at 1.17 Å and 1 S at 1.63 Å (N–C–S 180°)", "O": "2 H at 0.97 Å (104° apart) and 1 Ba at 2.70 Å", "N": "1 C at 1.17 Å and 2 Ba at 2.88 Å", "H": "1 O at 0.97 Å, facing 1 S at 2.38 Å (O–H···S 164°)", "S": "1 C at 1.63 Å and 2 Ba at 3.44 Å", "Cl": "4 Ba (1 at 3.16 and 3 at 3.17 Å)"}, "shortest_distances_of_other_pairs_Å": {"Ba–C": 3.65}, "lowest_mixture_of_other_formulas": [{"formula": "NH4Cl", "space_group": "P-43m", "share_of_atoms": 0.25, "formation_energy_eV_per_atom": -0.706, "structure_is_from": "the Materials Project"}, {"formula": "Ba3(CO3)Cl4", "space_group": "Pnma", "share_of_atoms": 0.229, "formation_energy_eV_per_atom": -2.8, "structure_is_from": "the Materials Project"}, {"formula": "C3H6N6", "space_group": "P2_1/c", "share_of_atoms": 0.208, "formation_energy_eV_per_atom": -0.23}, {"formula": "BaS3", "space_group": "P-42_1m", "share_of_atoms": 0.167, "formation_energy_eV_per_atom": -1.321, "structure_is_from": "the Materials Project"}, {"formula": "BaCO3", "space_group": "Pnma", "share_of_atoms": 0.104, "formation_energy_eV_per_atom": -2.494, "structure_is_from": "the Materials Project"}, {"formula": "C", "share_of_atoms": 0.042}], "energy_above_that_mixture_meV_per_atom": 105}, "notes_on_the_results": {"notes": ["Through its 1 O, 2 N, 2 S and 4 Cl, Ba shares faces with 2 Ba, edges with 4 Ba, and corners with 2 Ba. That count leaves out C.", "The strongest bonds, judged by their lengths, form layers, and the shortest contact between those is H–S at 2.38 Å. Between atoms other than H it is O–O at 3.20 Å.", "The formation energy is relative to bcc Ba, graphite, O₂ molecules, N₂ molecules, H₂ molecules, orthorhombic S₈ and Cl₂ molecules.", "The relaxed crystal is itself among the listed phases, one from the Materials Project, and the Materials Project or the COD lists a sample in its space group.", "No moments survive from a start with parallel spins.", "The band gap is indirect, from the zone-boundary point k = (0.5, 0.5, 0) to a point near k = (0, 0.2, 0). The least direct gap lies at a point near k = (0, 0.19, 0.02). Here k is in the reciprocal axes of the conventional cell."]}, "run_times": {"relaxation_and_ground_state": ["The learned potential PET-MAD, first guess at the structure, which DFT may not use (32 atoms): 17 s on 4 vCPUs (AMD EPYC).", "r²SCAN+rVV10 single point (32 atoms, 16 k-points, spin-polarised): 12 s on 16 vCPUs (AMD EPYC).", "r²SCAN+rVV10 relaxation, 2 runs (32 atoms): 15 s (16 k-points, 8 steps) and 19 s (64 k-points, 2 steps) on 16 vCPUs (AMD EPYC).", "r²SCAN+rVV10 single point with band energies, 4 runs (32 atoms, 16 k-points): from 10 s (bands at 13 k-points) to 19 s (bands at 40 k-points) on 16 vCPUs, summing to 56 s.", "Together these used 28 vCPU-minutes."]}}